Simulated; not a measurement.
{"formula": "VNi12Si3", "space_group": "P4/mmm", "property": "orbital make-up of the electronic states", "method": {"name": "r²SCAN, with Löwdin's projections of the states", "program": "our DFT code", "known_error": "In our tests on 61 crystals, our DFT code and VASP agreed within 0.05 eV on a centre and 1 point on a share nine times in ten, but another choice of orbitals often changes a share by 10 to 60% of itself, and typically moves a centre by 0.1 eV, or by 0.3 for an early metal's d and 0.7 for a metal's p."}, "notes": ["Our DFT code projects the states on free atoms' orbitals, made orthogonal by Löwdin's method, and our own script averages over energy, so counts and shares are approximate.", "A shell's centre is the mean energy of the middle 80% of its filled states, over all its element's atoms, and its marks are the means around their 10% and 90% points. Its count includes its share of the bonds, so a formally empty shell has one too.", "Energies are from the Fermi level, and states are counted down to −12 eV, or −17 for V 3d and Si 3p. A shell may have gaps between its marks, so its centre is a mean and needn't be a level. Weight in a distant band can pull a mark far out, and the centre too.", "Densities of states are of both spins, and are converged to about 5%, except beside narrow peaks and in dips. Those at the Fermi level are averaged over about 0.1 eV, so beside a steep edge they take in its tail.", "The rest of the states lies in shells that aren't named, such as most elements' outer s, or in no orbital, as between the atoms. Most metals' empty p shells aren't projected on, so their neighbours' counts and shares take in part of that weight."], "caution": "The crystal's structure or ground state is in some doubt; see the notes after the results.", "structure": {"cell": {"a": 3.48, "c": 13.891}, "sites": [["V", "1a", 0, 0, 0], ["Ni", "1c", 0.5, 0.5, 0], ["Ni", "1d", 0.5, 0.5, 0.5], ["Ni", "2h", 0.5, 0.5, 0.2509], ["Ni", "4i", 0, 0.5, 0.1261], ["Ni", "4i", 0, 0.5, 0.3755], ["Si", "1b", 0, 0, 0.5], ["Si", "2g", 0, 0, 0.2538]], "relaxed_in": "r²SCAN", "starting_structure": "a calculated one from the Alexandria database"}, "values": {"filled_shells": {"V 3d": {"electrons_per_atom": 3.9, "centre_eV": -3.15, "lower_mark_eV": -5.1, "upper_mark_eV": -1.1}, "Ni 3d": {"electrons_per_atom": 8.9, "centre_eV": -2.42, "lower_mark_eV": -4.5, "upper_mark_eV": -0.9}, "Si 3p": {"electrons_per_atom": 3.0, "centre_eV": -5.28, "lower_mark_eV": -7.8, "upper_mark_eV": -2.3}}, "states_at_the_fermi_level_per_eV_per_atom": 0.3, "mean_states_per_eV_per_atom_in_ranges_from_the_fermi_level": {"−1.5 to 0 eV": 1.32, "−0.3 to 0 eV": 0.36, "0 to 0.3 eV": 0.6, "0 to 1.5 eV": 0.66}, "shares_at_the_fermi_level_percent": {"Ni 3d": 68, "V 3d": 18, "Si 3p": 10, "the rest": 4}, "states_at_the_fermi_level_per_eV_per_atom_of_its_element": {"V 3d": 0.85, "Ni 3d": 0.27, "Si 3p": 0.17}}, "ground_state": {"method": "r²SCAN", "program": "our DFT code", "energy_above_hull_meV_per_atom": 5, "magnetic_order": "ferromagnetic", "kind_of_order_is_decided_in_this_method": false}, "notes_on_the_results": {"notes": ["Within 1.5 eV of the Fermi level the density of states, per eV and atom and averaged over about 0.1 eV, is highest (3.05) at the lower end of that range. Within 1.5 eV of the Fermi level it is lowest (0.28) at −0.10 eV.", "The remaining notes are on the crystal's structure and ground state.", "The magnetic order is undecided, since the lowest states are too close to rank with confidence. DFT often gives a metal weak moments that the real one lacks, so this one's may not be real."]}, "run_times": {"this_property": ["Our DFT code, r²SCAN single point with density of states (16 atoms, 300 k-points, 1,805-point k-mesh for the density of states, spin-polarised): 59 s on 16 vCPUs (AMD EPYC)."]}}